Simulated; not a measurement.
{"formula": "Ca5Mg4In", "space_group": "P4/mmm", "property": "relaxed structure and formation energy", "method": {"name": "r²SCAN", "program": "dft", "known_error": "On alloys and other crystals with few anions or none in our tests, it missed measured formation enthalpies by 0.05 eV per atom and volumes by 1.5% on average. Its competing phases and elements may have used any of our builds. Put on one zero, their energies agreed within 0.13 meV per atom in nine of ten, but about one magnetic run in fifty ended in another state."}, "notes": ["A learned potential took the relaxation's first steps, and DFT finished it. No distortion of lower symmetry was looked for, except any that an order of spins or orbitals brings, so the crystal may be unstable against one.", "The hull is built from a list of measured and predicted phases of these elements, in the same method. Most of those were relaxed by a learned potential and then loosely by DFT, which in a few left the potential's cell as it was.", "The states at the Fermi level are averaged over about 0.1 eV.", "A label such as Ca1 counts that element's sites, in the structure's order.", "The formation energy is relative to fcc Ca, hcp Mg and tetragonal In.", "Our list of phases has no other structure of this formula, so none was compared."], "structure": {"cell": {"a": 3.933, "c": 19.782}, "sites": [["Ca", "1a", 0, 0, 0], ["Ca", "2g", 0, 0, 0.2033], ["Ca", "2g", 0, 0, 0.4061], ["Mg", "2h", 0.5, 0.5, 0.1014], ["Mg", "2h", 0.5, 0.5, 0.3042], ["In", "1d", 0.5, 0.5, 0.5]], "relaxed_in": "r²SCAN", "before_relaxation": {"source": "a calculated one from the Alexandria database", "space_group": "P4/mmm", "cell": {"a": 3.947, "c": 19.611}, "sites": [["Ca", "1a", 0, 0, 0], ["Ca", "2g", 0, 0, 0.2018], ["Ca", "2g", 0, 0, 0.405], ["Mg", "2h", 0.5, 0.5, 0.0997], ["Mg", "2h", 0.5, 0.5, 0.3029], ["In", "1d", 0.5, 0.5, 0.5]]}}, "values": {"formation_energy_eV_per_atom": -0.186, "energy_above_hull_meV_per_atom": 47, "cohesive_energy_eV_per_atom": 2.15, "band_gap_eV": 0.0, "states_at_fermi_level_per_eV_per_atom": 0.72, "unenhanced_sommerfeld_coefficient_mJ_per_K2_per_mol_of_atoms": 1.69, "density_g_per_cm3": 2.24, "volume_Å3_per_atom": 30.6, "magnetic_order": "none", "dimensions_of_bonding": 3, "is_polar": false, "nearest_neighbours_Å": {"Ca–In": 3.34, "Ca–Mg": 3.42}, "neighbours": {"Ca1": "8 Mg at 3.43 Å and 6 Ca (4 at 3.93 and 2 at 4.02 Å)", "Ca2": "8 Mg (4 at 3.42 and 4 at 3.44 Å) and 6 Ca (4 at 3.93, 1 at 4.01 and 1 at 4.02 Å)", "Ca3": "4 In at 3.34 Å, 4 Mg at 3.44 Å and 6 Ca (1 at 3.71, 4 at 3.93 and 1 at 4.01 Å)", "Mg1": "8 Ca (4 at 3.43 and 4 at 3.44 Å)", "Mg2": "8 Ca (4 at 3.42 and 4 at 3.44 Å)", "In": "8 Ca at 3.34 Å [cube]"}, "shortest_distances_of_other_pairs_Å": {"Mg–In": 3.87, "Mg–Mg": 3.93, "In–In": 3.93}, "lowest_mixture_of_other_formulas": [{"formula": "CaMg2", "space_group": "P6_3/mmc", "share_of_atoms": 0.6, "formation_energy_eV_per_atom": -0.131, "structure_is_from": "the Materials Project"}, {"formula": "Ca8In3", "space_group": "P-1", "share_of_atoms": 0.367, "formation_energy_eV_per_atom": -0.423, "structure_is_from": "the Materials Project"}, {"formula": "Ca", "share_of_atoms": 0.033}], "energy_above_that_mixture_meV_per_atom": 47}, "notes_on_the_results": {"notes": ["The relaxed crystal is itself among the listed phases, one from Alexandria.", "No lower state came from starting with parallel or opposed spins."]}, "run_times": {"relaxation_and_ground_state": ["The learned potential PET-MAD, first guess at the structure, which DFT may not use (10 atoms): 18 s on 4 vCPUs (AMD EPYC).", "r²SCAN single point, 10 runs: from 9 s (10 atoms, 100 k-points, light settings) to 25 s (20 atoms, 50 k-points, spin-polarised, light settings) on 4 vCPUs (AMD EPYC), summing to 2.9 min.", "r²SCAN single point (20 atoms, 81 k-points, spin-polarised, light settings): 9 s on 16 vCPUs (AMD EPYC).", "r²SCAN relaxation (10 atoms, 128 k-points, 4 steps): 9 s on 16 vCPUs (AMD EPYC).", "r²SCAN single point with band energies (10 atoms, 144 k-points, bands at 96 k-points): 9 s on 16 vCPUs (AMD EPYC).", "Together these used 20 vCPU-minutes."]}}